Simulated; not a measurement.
{"formula": "In5Ga2Sn4", "space_group": "P2/m", "property": "optical response and colour of a metal", "method": {"name": "r²SCAN", "program": "dft", "known_error": "In our tests on 21 metals, its reflectance near 633 nm missed the measured one by 4 percentage points in the median, but by 19 to 28 in copper, TiN and AuAl₂, and in an earlier test by 38 in VN."}, "notes": ["The spectrum is that of independent particles, without local fields or spin–orbit coupling. The free electrons' damping isn't calculated, but taken as 0.1 eV. The transitions between bands are smeared by 0.1 eV, and their lifetimes, which would smooth peaks and dips, are left out.", "A reflectance is a flat surface's at normal incidence, and the colour is that of its mirror reflection in daylight. They and ε are means over polarisations. The film is free-standing and has that mean ε, and the sunlight is AM1.5G. The sphere is far smaller than the wavelength, and a value for a range is a mean over photon energy.", "The lowest plasmon is taken as the first energy at which ε₁ rises through zero with an ε₂ under 2, or under 5 if that zero is sharp. The strongest peak of energy loss can lie far higher. Over 8 eV ε₁ often grazes zero, so the plasmon can be many eV wide, and another zero could have counted. Its energy hasn't been tested against measurement.", "The remaining notes are on the crystal's structure and ground state.", "r²SCAN puts grey tin, the reference for Sn, about 0.1 eV per atom too far below white tin, the metal (against the real difference in Mehl et al., arXiv:2010.07168). So a metal's formation energy can be about 0.1 eV too high for each Sn atom, as our fit to measured intermetallics also finds, with a wide scatter. That changes its energy above the hull only where elemental Sn is a competing phase."], "caution": "The crystal's structure or ground state is in some doubt; see the notes after the results.", "structure": {"cell": {"a": 8.32, "b": 3.161, "c": 10.728, "beta": 95.86}, "sites": [["In", "1a", 0, 0, 0], ["In", "2m", 0.0565, 0, 0.3061], ["In", "2m", 0.3104, 0, 0.8483], ["Ga", "2m", 0.44, 0, 0.3719], ["Sn", "2n", 0.241, 0.5, 0.5595], ["Sn", "2n", 0.3397, 0.5, 0.1333]], "relaxed_in": "r²SCAN", "starting_structure": "a calculated one from the Alexandria database"}, "values": {"unscreened_plasma_energy_of_free_electrons_eV": 6.66, "least_unscreened_plasma_energy_over_polarisations_eV": 5.79, "polarisation_of_plasmon_and_onset": "in the direction in which the crystal conducts best", "lowest_plasmon_eV": 12.15, "interband_onset_eV": null, "reflectance_percent": {"450 nm": 89, "550 nm": 89, "633 nm": 88, "650 nm": 88}, "permittivity_at_633_nm": {"ε1": -45, "ε2": 21}, "interband_ε2": {"0.5 eV": 283, "0.75 eV": 157, "1 eV": 100, "1.25 eV": 59, "1.5 eV": 40, "2 eV": 20, "3 eV": 6.0, "5 eV": 1.2}, "plasmonic_quality_−ε1/ε2_at_633_nm": 2.1, "colour_CIELAB": {"L*": 95, "a*": 0, "b*": 0, "C*": 0}, "sunlight_absorbed_by_an_opaque_piece_percent": 11, "daylight_through_a_10_nm_film_percent": 11, "width_of_hyperbolic_range_eV": 0.0, "absorption_of_a_small_sphere_in_water_um2_per_um3": {"400 to 700 nm": 3.6, "700 to 1350 nm": 0.96}, "mean_interband_ε2_from_800_to_2500_nm": 114}, "ground_state": {"method": "r²SCAN", "program": "dft", "energy_above_hull_meV_per_atom": 133, "magnetic_order": "none"}, "notes_on_the_results": {"notes": ["The free electrons' plasma energy is 6.66 eV (7.8 along b, 6.3 at 46° from c and 5.8 at 41° from a). The plasmon is given for light polarised in the direction in which the crystal conducts best. With the transitions between bands, the lowest plasmon lies at 12.15 eV, where that polarisation's ε₁ rises through zero and ε₂, with the free electrons' part, is 0.08.", "For light polarised in the direction in which the crystal conducts best, the ε₂ of the transitions between bands is already over 1 at 0.3 eV, the lowest energy that is looked at, so no onset is given. A clear window, in which it stays under 1 just above the plasmon, is looked for only where the plasmon lies under 5 eV.", "At 633 nm, depending on the polarisation, the reflectance runs from 85 to 93%, a contrast of 8 points.", "The absorption of a small sphere of it in water has no strong, clear peak between 0.5 and 5 eV, but rises to 53 μm² per μm³ by 5 eV. The sphere's plasmon needs ε₁ near −3.5 and a small ε₂.", "The remaining notes are on the crystal's structure and ground state.", "Started from a learned potential's guess instead, DFT relaxes the crystal into another form, with space group P2/m and 26.13 Å³ per atom, which is 10 meV per atom lower, and which the energy above the hull doesn't count."]}, "run_times": {"this_property": ["r²SCAN single point with independent-particle optics (11 atoms, 216 k-points, 108-point k-mesh for the optics, 155 bands, k·p interpolation between the k-points): 38 s on 16 vCPUs (AMD EPYC)."]}}